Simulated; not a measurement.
{"film": "amorphous InGaZnO₄ of low density (5.24 g/cm³)", "defect": "an oxygen vacancy", "method": "Plane-wave PAW DFT in VASP 6.6.1, with the potentials In_d, Ga_d_GW, Zn, O and H, at 450 eV, in a periodic amorphous cell of about 72 metal atoms, made self-consistent at the one k-point (¼, ¼, ¼). Each run begins with a rough one in PBEsol, which in a charged cell gives a BRMIX warning, as it starts from neutral atoms. Every run is a single point at a structure that r²SCAN relaxed in our DFT code, in a cell that a learned potential had quenched. A defect's structure is a minimum from a search about one site. It needn't be the lowest there, nor its charge the stable one. The cell has one defect for about 100 O, and a uniform background cancels any charge. Its O are matched to the perfect film's by the least movement, which also names any vacant site, and a distance from the defect is from the nearest of that site and its H. r²SCAN and LAK are meta-GGAs, and HSE06 is a screened hybrid. A shift is a core electron's binding energy, as XPS sees it, less its element's mean in the perfect cell. An initial-state shift has no hole, and is that of the depth of r²SCAN's 1s level, for the metals too. A shift with the hole comes from the cost in total energy of taking an electron from one atom's O 1s, In 3d, Ga 2p or Zn 2p shell and out of the cell, while the valence electrons relax, without spin, and the atoms and the other core electrons are held. That cost less the 1s level's depth is set against its mean over eight O, or two atoms of that metal, drawn at random from the perfect cell, and the difference is added to the initial-state shift. A defect's cell is aligned with the perfect one on the levels of the half of the atoms that lie furthest from the defect. The atoms described are any hydroxyl's O, the nearest metal to any H on metal and, where electrons are trapped, the nearby metal or pair of metals whose spheres gain most s electrons in r²SCAN. Beside an H, those must also match the metals that hold the electrons in our DFT code. If that leaves no O or no metal, the most changed one is added, which is that within 4 Å whose 1s level the defect moves most, up or down. In, Ga and Zn count as bonded to O within 2.65, 2.35 and 2.5 Å, and to H within 2.45, 2.2 and 2.25, and H to O within 1.3.", "film's_making": "The film is modelled by 8 cubic, periodic and stoichiometric cells of 168 atoms, with no surface and no hydrogen of their own. A learned potential cooled each from a melt, at 10 K/ps from 1,900 to 700 K, in a swollen box that it then released, which left it less dense, with wider voids. r²SCAN relaxed the cells to zero pressure, though a cube keeps a shear stress of about 1 GPa, and aged them: it put a vacancy (neutral, and +2) or a proton at each O, or a hydride beside each metal atom, relaxed, undid that and relaxed again, and kept any form that was over 0.04 eV lower with no O–O or metal–metal bond. A wider search can still find lower ones. A sputtered or ALD film isn't made so, and its structure may differ.", "known_errors": "An initial-state shift can have the wrong sign beside a defect: in our first 450 or so defects, r²SCAN's hole added 0.4 to 1.0 eV at a hydroxyl, and took 0.3 to 1.0 eV from a metal with trapped electrons, 0.2 ± 0.1 from a hydride's metal and 0.1 ± 0.2 from an O beside a vacancy. Beside a charged defect that was alone, with no free carriers, the shifts would be roughly 0.2 eV higher for each positive charge and lower for each negative one, which can be 100% of them, and that isn't added. The few drawn atoms leave the zero of the shifts with a hole unsure by about 0.04 eV, or 8% of a shift of 0.5 eV. In five defects' cells, a cutoff of 600 eV or four k-points moved r²SCAN's shifts by at most 0.01 eV, or 2% of their mean size. Between gases, such shifts were within about 5% of those of PySCF with all electrons, though each metal had only two or three gases. No larger cell was tried, and no second code has repeated a film.", "lab_check": "Against hydroxyls' measured O 1s shifts in eight crystalline hydroxides and oxyhydroxides, r²SCAN's were 14% (0.16 eV) off on average, mostly too small, which passes our bar of 25%. LAK's and HSE06's were 12% off. In amorphous InGaZnO₄, ZnGa₂O₄ and ZnAl₂O₄, seven separations of O 1s from a metal's line, less the same in that metal's own oxide, were 92% (0.23 eV) off in r²SCAN, which misses that bar, though the sources themselves scatter by 0.1 to 0.3 eV. The shifts of metal–metal bonds in GaSe and InSe had the right sign and were 33% too small, but are too few for a test. No shift at a vacancy or a hydride was checked.", "series": "XPS shifts: oxygen vacancies in amorphous InGaZnO₄ of low density (5.24 g/cm³)", "cell": {"name": "cell 4, site 124", "atoms_with_no_defect": "In24 Ga24 Zn24 O96", "side_Å": 13.5, "film's_density_g/cm³": 5.24}, "charge": "+2", "metals_about_the_vacant_site_in_the_perfect_film": "In2Zn2", "atoms_within_4_Å_of_the_defect_or_described_below,_by_their_numbers_in_this_cell,_xyz_in_Å": "the vacant site: 0.00 0.00 0.00; Zn 51: 0.56 2.15 0.74; In 0: -2.36 0.06 0.92; O 77: -1.19 1.67 1.56; O 134: 1.65 0.98 2.02; O 131: -2.09 -2.02 0.63; O 166: 0.90 -2.74 0.98; Zn 52: 0.16 -1.01 -2.89; O 132: -0.35 -1.32 2.84; O 136: 0.97 0.66 -3.10; O 97: 2.31 2.38 -0.27; Ga 40: -0.79 -2.73 1.73; In 1: 1.79 -1.44 2.43; O 88: 0.19 -2.71 -2.09; O 162: -1.86 -1.15 -2.82; O 157: -3.53 0.51 -0.72; In 2: 2.67 1.33 -2.10; O 161: -0.31 3.74 -0.02; Ga 24: -2.95 0.26 -2.46; In 6: 3.59 1.20 1.13; In 21: 1.60 -3.55 -0.87", "atoms": [{"line": "O 1s of atom 131", "is": "the most changed O within 4 Å", "neighbours_(and_how_many_O_each_metal_has)": "Ga at 1.84 Å (4 O), In at 2.11 Å (5 O), In at 2.12 Å (4 O)", "from_the_defect_Å": 2.98, "in_the_perfect_film": "Ga at 1.83 Å (4 O), In at 2.05 Å (5 O), In at 2.18 Å (6 O)", "moved_from_there_Å": 0.14, "initial-state_shift_in_r²SCAN_eV": 0.78, "of_which_the_change_from_the_perfect_film_eV": 0.51, "shift_with_the_hole_eV": {"r²SCAN": 0.76, "LAK": 0.78, "HSE06": 0.83}}, {"line": "Zn 2p of atom 51", "is": "the most changed metal within 4 Å", "neighbours": "O at 1.96, 1.99, 2.03 and 2.05 Å; nearest metal In at 3.16 Å", "from_the_defect_Å": 2.34, "in_the_perfect_film": "O at 2.01, 2.03, 2.04, 2.09 and 2.13 Å; nearest metal Zn at 2.94 Å", "moved_from_there_Å": 0.35, "initial-state_shift_in_r²SCAN_eV": 0.66, "of_which_the_change_from_the_perfect_film_eV": 0.62, "shift_with_the_hole_eV": {"r²SCAN": 0.65, "LAK": 0.68, "HSE06": 0.71}}], "other_atoms_within_4_Å": {"columns": "the atom (and its neighbours), its distance from the defect in Å, its initial-state shift in r²SCAN, and the change in that from the perfect film, in eV", "rows": ["In 0 (4 O, was 6 O) 2.53 0.49 0.37", "O 77 (In2Zn, was In3Zn) 2.58 0.24 0.24", "O 134 (In2GaZn) 2.79 0.57 0.06", "O 166 (In2Ga) 3.05 0.18 0.15", "Zn 52 (4 O) 3.06 0.03 0.38", "O 132 (InGa2, was In2Ga2) 3.15 0.42 -0.14", "O 136 (InZn2, was InZn3) 3.31 -0.27 -0.23", "O 97 (In2Zn2) 3.32 0.43 0.10", "Ga 40 (4 O) 3.33 0.38 0.02", "In 1 (6 O, was 5 O) 3.34 0.87 0.35", "O 88 (InZn2) 3.42 -0.49 0.25", "O 162 (GaZn3) 3.57 -0.10 -0.11", "O 157 (InGaZn) 3.64 0.32 0.22", "In 2 (5 O) 3.65 -0.14 0.02", "O 161 (In2Zn, was In2Zn2) 3.75 0.24 -0.25", "Ga 24 (4 O) 3.85 -0.03 0.00", "In 6 (5 O) 3.95 0.13 -0.22", "In 21 (5 O) 3.99 -0.46 0.06"]}, "initial-state_shifts_in_r²SCAN_of_the_cell's_95_O": {"mean_change_from_the_perfect_film_of_the_11_within_4_Å_eV": 0.07, "greatest_eV": {"here": 1.01, "at_the_same_sites_in_the_perfect_film": 0.77}, "number_over_+0.8_eV": {"here": 3, "at_the_same_sites_in_the_perfect_film": 0}}, "rough_addition_to_the_shifts_beside_the_defect_if_it_were_alone,_with_no_background_or_free_carriers,_as_a_point_charge_in_the_film's_calculated_static_permittivity_eV": 0.5, "mean_seconds_for_one_hole_on_16_vCPUs,_with_the_last_two_starting_from_r²SCAN's_orbitals": {"the start in PBEsol": 216, "r²SCAN": 356, "LAK": 422, "HSE06": 2258}, "run_times": ["r²SCAN ground state, with core levels and field gradients, in VASP, 2 runs (167 to 168 atoms): 478 to 655 s each on 16 vCPUs (AMD EPYC, Intel Xeon).", "single points with a core hole in r²SCAN, then LAK, then HSE06, in VASP, 2 runs (167 atoms): 3,062 to 3,445 s each on 16 vCPUs (Intel Xeon).", "LAK ground state, with core levels and field gradients, in VASP (167 atoms): 662 s on 16 vCPUs (Intel Xeon).", "HSE06 ground state, with core levels and field gradients, in VASP (167 atoms): 2,684 s on 16 vCPUs (Intel Xeon)."]}